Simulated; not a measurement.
{"subject": "Diffusion of one Bi adatom at a B step (with a triangular microfacet) of Ni(111)", "series": ["Adatoms at a B step (with a triangular microfacet) of Ni(111), in which the adatom changes", "Bi adatoms at a B step (with a triangular microfacet) of metals' close-packed faces, in which the substrate's metal changes"], "substrate": "The cell has Ni₉₆ and one adatom, in 10.05 × 11.79 Å at 90°, and is 24.6 Å high. It was cut from the fcc crystal (a = 3.554 Å in RPBE), with close-packed rows along x, and its lowest 48 atoms are held. The slab is the vicinal (3 3 2) face, whose straight steps have no kinks and lie only five or six rows apart. In RPBE the slab's moments of over 0.3 μB are all parallel. The clean slab was relaxed in each semilocal method, also from one random shake, which found nothing lower by over 0.02 eV. No other reconstruction was tried, whatever the real face does.", "method": {"RPBE": "Plane-wave PAW in the DFT code, with a cutoff of 420 eV (the middle of a smooth one), 3 × 3 k-points centred on Γ, Gaussian smearing of 0.15 eV extrapolated to zero, and a dipole correction. Spin is collinear, with a free moment. Each site and saddle is converged to 0.03 eV/Å on DFT's own forces, and each saddle's DFT curvature along its path is negative or nearly zero, unless a doubt says otherwise. Forces had an SCF tolerance of 1e-6 eV an atom, which is looser than the default. Each energy had the default, and the program's search for lower electronic states. In a magnetic slab that search keeps the order of the slab's moments.", "r²SCAN+rVV10": "Converged in the same way at its own lattice constant (-2.5%), with a cutoff of 510 eV. Its points began at RPBE's, and it had no search of its own for other sites or paths.", "search": "The learned potential PET-OMat-S v1.0.0 and then PET-MAD-S v1.6.0, corrected to this case's 92 RPBE points, proposed the structures. From 17 unlike places it found 6 sites and traced 5 paths between sites, and 3 exchanges with one surface atom, of which DFT followed the lowest if it came within about 0.6 eV of the hops. Every energy here is DFT's, but which sites a saddle joins, and the stability of each point in other directions, rest on that corrected potential.", "left_out": "The energies have no zero-point or thermal part, and no spin–orbit coupling. The cell is neutral, and the surface has no defects but those named."}, "known_errors": ["Against 5 measured barriers along steps, r²SCAN+rVV10's median error is 35% (0.27 eV), and against 10 measured Ehrlich–Schwoebel barriers it is 0.15 eV (120% of their mean size), with 0.68 eV the worst. PBEsol's are 39% and 136%, and RPBE's 30% and 98%. Always guessing the median measured value would err by 18% and 0.05 eV (44%), so both miss our marks. It was noticed afterwards that one measured descent probably counts from a trap at the step's brink. Counted so, r²SCAN+rVV10's median error falls to 0.10 eV (85%), which still misses. Real steps have kinks, at which descent can be easier. On flat faces, mostly of metals, r²SCAN+rVV10's barriers have a median error of 26% against 87 measurements, which misses our mark of 20%.", "Against 26 measured adsorption energies of metal atoms, nearly all on metals, r²SCAN+rVV10's median error is 26% (0.53 eV; always guessing the measured median gives 15%), and it binds too strongly in 21. That misses our mark of 10%.", "A harder search from other starts, begun on another potential, was made for 7 random cases of this sort (1 slower one had not ended, and may do worse). It changed none of 27 barriers by over 0.03 eV, and 1 more had a value in only one of the searches. Rearranged structures are only met by chance, and it met one over 0.1 eV below the usual search's lowest in none of those cases.", "In 4 random cases at steps, one more layer with a finer k-mesh and more vacuum changed barriers by a mean of 0.02 eV (4% of their mean size) and at most 0.05 eV, and adsorption energies by a mean of 0.01 eV (1% or less of their mean size) and at most 0.01 eV. It changed one case's Ehrlich–Schwoebel barriers by more, from +0.09 to -0.06 eV by a hop, and from -0.07 to -0.16 by exchange. Wider terraces weren't tried. "], "meanings": "An adsorption energy is from the clean slab and the free atom, and is negative where the atom binds. The terrace's hop runs along the step, between the first and second rows behind the edge's own. A barrier for descending counts from the lowest site at the brink, or from the terrace's if the brink has none. An Ehrlich–Schwoebel barrier is the descent's saddle less that of the terrace's hop. In an exchange the adatom takes the place of an atom of the edge, and pushes it out to the step's foot. Exchange on the terrace and along the foot isn't covered, though on some (100) faces it is the terrace's easier move.", "energies_eV": {"barrier for hopping on the terrace": {"RPBE": 0.071, "r²SCAN+rVV10": 0.083}, "barrier for hopping along the step's foot": {"RPBE": 0.355, "r²SCAN+rVV10": 0.405}, "barrier for descending by a hop": {"RPBE": 0.585, "r²SCAN+rVV10": 0.654}, "Ehrlich–Schwoebel barrier, by a hop": {"RPBE": 0.541}, "barrier for descending by exchange": {"RPBE": 0.232, "r²SCAN+rVV10": 0.324}, "Ehrlich–Schwoebel barrier, by exchange": {"RPBE": 0.188}, "energy at the step's foot, from the terrace": {"RPBE": -0.576}, "adsorption energy at the step's foot": {"RPBE": -3.659, "r²SCAN+rVV10": -4.351}}, "rates_per_second": {"about": "At 25, 100, 250 and 400 °C, for crossing one copy of that saddle from the site that its barrier counts from, by transition-state theory with no tunnelling or recrossing. Every method takes RPBE's prefactors, which treat the adatom alone, on a held slab, as a quantum harmonic oscillator. The prefactors haven't been checked against measurements, and an error of 0.1 eV in a barrier changes a rate 49-fold at 25 °C and 5.6-fold at 400 °C.", "hopping on the terrace": {"prefactor": "1.1e12, 1.1e12, 1.1e12, 1.1e12 (from vibrations of 1.4, 1.4 and 3.6 THz at the site, and 1.8 and 3.6 THz across the saddle)", "RPBE": "6.7e10, 1.2e11, 2.2e11, 3.1e11", "r²SCAN+rVV10": "4.2e10, 8.1e10, 1.7e11, 2.6e11"}, "hopping along the step's foot": {"prefactor": "1.1e12, 1.1e12, 1.1e12, 1.1e12 (from vibrations of 1.4, 2.1 and 2.9 THz at the site, and 2.7 and 3.0 THz across the saddle)", "RPBE": "1.1e6, 1.8e7, 4.2e8, 2.4e9", "r²SCAN+rVV10": "1.6e5, 3.7e6, 1.4e8, 1.0e9"}, "descending by a hop": {"prefactor": "9.3e11, 9.3e11, 9.3e11, 9.3e11 (from vibrations of 1.3, 1.3 and 3.6 THz at the site, and 1.9 and 3.5 THz across the saddle)", "RPBE": "1.2e2, 1.2e4, 2.1e6, 3.9e7", "r²SCAN+rVV10": "8.2e0, 1.4e3, 4.6e5, 1.2e7"}, "descending by exchange": {"prefactor": "1.1e12, 1.1e12, 1.1e12, 1.1e12 (assumed to be that for hopping on the terrace, so these rates may be tenfold off or more)", "RPBE": "1.3e8, 7.9e8, 6.2e9, 2.0e10", "r²SCAN+rVV10": "3.6e6, 4.5e7, 8.1e8, 4.0e9"}}, "sites_and_saddles_in_RPBE": {"terrace site": {"nearest_neighbours_A": "3 Ni at 2.58", "distance_beyond_the_edge's_row_A": -2.83, "height_over_the_edge's_row_A": 2.18, "most_displaced_atom_of_the_slab": "Ni, by 0.05 Å", "adatom's_Bader_charge_e": 0.3, "adatom's_Hirshfeld_moment_muB_along_the_top_layer's": -0.06, "change_in_the_work_function_eV": -0.31, "atoms_around_the_adatom_A": "Bi 0.00 0.00 0.00; Ni 0.00 -1.09 -2.33; Ni 1.30 1.09 -1.95; Ni -1.30 1.09 -1.94; Ni 2.52 -1.06 -2.31; Ni 0.00 3.18 -1.64; Ni -2.53 -1.06 -2.31"}, "saddle on the terrace": {"energy_over_the_terrace_site_eV": 0.071, "nearest_neighbours_A": "1 Ni at 2.52, 1 Ni at 2.53, 1 Ni at 2.91, 1 Ni at 2.98", "distance_beyond_the_edge's_row_A": -3.22, "height_over_the_edge's_row_A": 2.17, "most_displaced_atom_of_the_slab": "Ni, by 0.10 Å", "adatom's_Bader_charge_e": 0.29, "adatom's_Hirshfeld_moment_muB_along_the_top_layer's": -0.05, "change_in_the_work_function_eV": -0.31, "adatom's_rough_share_of_the_motion_along_the_path": 0.97, "atoms_around_the_adatom_A": "Bi 0.00 0.00 0.00; Ni -0.72 -0.73 -2.31; Ni 0.64 1.54 -1.90; Ni 1.83 -0.67 -2.16; Ni -1.90 1.43 -1.80; Ni 0.58 -2.82 -2.62; Ni 3.12 1.47 -1.88; Ni -0.67 3.58 -1.57; Ni -3.20 -0.68 -2.24; Ni 0.59 0.40 -4.13"}, "site at the brink": {"energy_over_the_terrace_site_eV": 0.027, "nearest_neighbours_A": "1 Ni at 2.58, 2 Ni at 2.59", "distance_beyond_the_edge's_row_A": -1.32, "height_over_the_edge's_row_A": 2.16, "most_displaced_atom_of_the_slab": "Ni, by 0.08 Å", "adatom's_Bader_charge_e": 0.25, "adatom's_Hirshfeld_moment_muB_along_the_top_layer's": -0.06, "change_in_the_work_function_eV": -0.26, "atoms_around_the_adatom_A": "Bi 0.00 0.00 0.00; Ni 1.30 -0.44 -2.19; Ni -1.30 -0.44 -2.19; Ni 0.00 1.76 -1.90; Ni 2.51 1.69 -1.88; Ni -2.51 1.69 -1.88; Ni 0.00 -2.55 -2.56; Ni 0.00 0.69 -4.09"}, "saddle of the descent by a hop": {"energy_over_the_terrace_site_eV": 0.612, "nearest_neighbours_A": "2 Ni at 2.48", "distance_beyond_the_edge's_row_A": 1.07, "height_over_the_edge's_row_A": 1.84, "most_displaced_atom_of_the_slab": "Ni, by 0.08 Å", "adatom's_Bader_charge_e": 0.23, "adatom's_Hirshfeld_moment_muB_along_the_top_layer's": -0.03, "change_in_the_work_function_eV": -0.21, "adatom's_rough_share_of_the_motion_along_the_path": 0.98, "atoms_around_the_adatom_A": "Bi 0.00 0.00 0.00; Ni 1.33 -0.70 -1.97; Ni -1.33 -0.70 -1.97; Ni 0.00 -2.81 -2.29; Ni 0.00 0.45 -3.74; Ni -3.78 -0.72 -1.99; Ni 3.78 -0.72 -1.99"}, "saddle of the descent by exchange": {"energy_over_the_terrace_site_eV": 0.26, "nearest_neighbours_A": "1 Ni at 2.54, 2 Ni at 2.63", "distance_beyond_the_edge's_row_A": -0.74, "height_over_the_edge's_row_A": 1.89, "most_displaced_atom_of_the_slab": "Ni, by 0.85 Å", "adatom's_Bader_charge_e": 0.2, "adatom's_Hirshfeld_moment_muB_along_the_top_layer's": -0.04, "change_in_the_work_function_eV": -0.19, "adatom's_rough_share_of_the_motion_along_the_path": 0.22, "atoms_around_the_adatom_A": "Bi 0.00 0.00 0.00; Ni -0.01 1.90 -1.69; Ni 1.28 -1.09 -2.02; Ni -1.29 -1.09 -2.02; Ni 2.41 1.07 -1.70; Ni -2.42 1.08 -1.70; Ni -0.01 0.10 -3.84; Ni -0.01 -3.18 -2.42"}, "site at the step's foot": {"energy_over_the_terrace_site_eV": -0.576, "nearest_neighbours_A": "2 Ni at 2.68, 2 Ni at 2.72, 1 Ni at 2.77", "distance_beyond_the_edge's_row_A": 2.38, "height_over_the_edge's_row_A": 0.33, "most_displaced_atom_of_the_slab": "Ni, by 0.06 Å", "adatom's_Bader_charge_e": 0.26, "adatom's_Hirshfeld_moment_muB_along_the_top_layer's": -0.03, "change_in_the_work_function_eV": -0.12, "atoms_around_the_adatom_A": "Bi 0.00 0.00 0.00; Ni -1.28 1.04 -2.12; Ni 1.28 1.04 -2.12; Ni 1.27 -2.30 -0.70; Ni -1.27 -2.30 -0.70; Ni 0.00 -1.13 -2.53; Ni 0.00 3.15 -1.76; Ni -2.52 -1.10 -2.47; Ni 2.53 -1.10 -2.47"}, "saddle along the step's foot": {"energy_over_the_terrace_site_eV": -0.22, "nearest_neighbours_A": "1 Ni at 2.51, 1 Ni at 2.53, 1 Ni at 2.97, 1 Ni at 2.98", "distance_beyond_the_edge's_row_A": 2.36, "height_over_the_edge's_row_A": 0.35, "most_displaced_atom_of_the_slab": "Ni, by 0.17 Å", "adatom's_Bader_charge_e": 0.32, "adatom's_Hirshfeld_moment_muB_along_the_top_layer's": 0.0, "change_in_the_work_function_eV": -0.16, "adatom's_rough_share_of_the_motion_along_the_path": 0.95, "atoms_around_the_adatom_A": "Bi 0.00 0.00 0.00; Ni 0.00 1.13 -2.24; Ni 0.00 -2.43 -0.71; Ni 1.25 -1.08 -2.47; Ni -1.25 -1.08 -2.47; Ni 2.50 -2.27 -0.71; Ni -2.51 -2.27 -0.71; Ni -2.51 1.05 -2.14; Ni 2.51 1.05 -2.14; Ni 1.27 3.19 -1.80; Ni -1.27 3.19 -1.80"}}, "clean_surface": {"work_function_eV": {"RPBE": 4.65, "r²SCAN+rVV10": 4.72}, "largest_Hirshfeld_moment_of_an_atom_muB": {"RPBE": 0.78, "r²SCAN+rVV10": 0.9}}, "free_atom": {"moment_muB": {"RPBE": 3.0, "r²SCAN+rVV10": 3.0}}, "run_times": ["r²SCAN+rVV10 relaxation of a bulk metal in the DFT code (1 atoms): 9 s on 8 vCPUs (AMD EPYC).", "r²SCAN+rVV10 relaxation of a clean slab (96 atoms): 1,199 s on 16 vCPUs (AMD EPYC).", "RPBE relaxation of a bulk metal in the DFT code (1 atoms): 8 s on 8 vCPUs (AMD EPYC).", "RPBE relaxation of a clean slab, 2 runs (96 atoms): 97 to 498 s each on 16 vCPUs (AMD EPYC).", "search for sites and paths on the learned potential PET-OMat-S v1.0.0 (97 atoms): 163 s on 8 vCPUs (Intel Xeon).", "RPBE single points that steer the search in the DFT code, 11 runs (97 atoms): 12 to 23 s each on one H100.", "search for sites and paths on the learned potential PET-OMat-S v1.0.0, corrected to the DFT points so far, 4 runs (97 atoms): 286 to 475 s each on 8 vCPUs (AMD EPYC, Intel Xeon).", "RPBE points that settle a minimum, and its search for lower states, in the DFT code, 6 runs (97 atoms): 32 to 81 s each on one H100.", "RPBE points that settle a saddle, and its search for lower states, in the DFT code, 7 runs (97 atoms): 41 to 203 s each on one H100.", "search for sites and paths on the learned potential PET-MAD-S v1.6.0, corrected to the DFT points so far, 2 runs (97 atoms): 319 to 760 s each on 8 vCPUs (AMD EPYC, Intel Xeon).", "RPBE single point of a clean slab, with the search for lower states, in the DFT code (96 atoms): 333 s on 16 vCPUs (AMD EPYC).", "RPBE states of a free atom in the DFT code (1 atoms): 14 s on 8 vCPUs (AMD EPYC).", "RPBE single points for the adatom's vibrations in the DFT code, 6 runs (97 atoms): 34 to 61 s each on one H100.", "r²SCAN+rVV10 single point of a clean slab, with the search for lower states, in the DFT code (96 atoms): 935 s on 16 vCPUs (AMD EPYC).", "r²SCAN+rVV10 states of a free atom in the DFT code (1 atoms): 66 s on 8 vCPUs (AMD EPYC).", "r²SCAN+rVV10 points that settle a minimum, and its search for lower states, in the DFT code, 3 runs (97 atoms): 58 to 74 s each on one H100.", "r²SCAN+rVV10 points that settle a saddle, and its search for lower states, in the DFT code, 5 runs (97 atoms): 65 to 110 s each on one H100."]}